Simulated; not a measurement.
{"formula": "RbK2GaI4", "space_group": "P2/m", "property": "spin–orbit splittings at the band edges", "method": {"name": "r²SCAN with spin–orbit coupling", "program": "dft", "known_error": "In our tests on 11 semiconductors with no atom heavier than tellurium, r²SCAN's split-off energies were typically 5% under the measured ones (in Carrier and Wei, arXiv:cond-mat/0403409), while its gaps are usually too narrow, and its spin splittings have had only one test against measurement (Sakano et al., arXiv:1205.3005)."}, "notes": ["The bands, and so the gap, were made self-consistent with spin–orbit coupling, with no atom moved.", "The crystal has an inversion, which with time reversal keeps every level twofold, so no band's spins are split.", "Coordinates of k are in the reciprocal axes of the conventional cell.", "The remaining notes are on the crystal's structure and ground state.", "The gap of a halide in r²SCAN+rVV10 is typically 25 to 35% too narrow, by our tests."], "values": {"r²SCAN_gap_without_the_coupling_eV": 3.51, "r²SCAN_gap_with_the_coupling_eV": 3.42, "valence_top_at": "near k = (0, 0.42, 0)", "conduction_bottom_at": "zone-boundary point k = (0, 0, 0.5)", "valence_spin_splitting_meV": 0, "valence_spin_splitting_coefficient_α_eV_Å": 0, "conduction_spin_splitting_meV": 0, "conduction_spin_splitting_coefficient_α_eV_Å": 0}, "structure": {"cell": {"a": 8.542, "b": 4.927, "c": 8.556, "beta": 109.36}, "sites": [["Rb", "1a", 0, 0, 0], ["K", "1e", 0.5, 0.5, 0], ["K", "1g", 0.5, 0, 0.5], ["Ga", "1f", 0, 0.5, 0.5], ["I", "2m", 0.2423, 0, 0.7342], ["I", "2n", 0.2517, 0.5, 0.265]], "relaxed_in": "r²SCAN+rVV10", "starting_structure": "a calculated one from the Alexandria database"}, "ground_state": {"method": "r²SCAN+rVV10", "program": "dft", "energy_above_hull_meV_per_atom": 72, "magnetic_order": "none"}, "notes_on_the_results": {"notes": ["Without the coupling, neither edge is a threefold level that lies clear of the other bands, so no split-off energy is given."]}, "run_times": {"this_property": ["r²SCAN single point, 2 runs (8 atoms): 9 s (32 k-points) and 12 s (120 k-points) on 4 vCPUs (Intel Xeon).", "r²SCAN single point with band energies, 2 runs (8 atoms, 32 k-points): 19 s (bands at 51 k-points) and 34 s (bands at 70 k-points) on 4 vCPUs (Intel Xeon).", "r²SCAN+SOC single point with band energies (8 atoms, 32 k-points, with a search for the band edges over many further k-points): 12 s on 16 vCPUs (Intel Xeon).", "Together these used 8.1 vCPU-minutes."]}}